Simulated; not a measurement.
{"formula": "Mg4Pt5In", "space_group": "P4/mmm", "property": "Bader charges", "method": {"name": "r²SCAN, with Bader's analysis of the density", "program": "our DFT code", "known_error": "In our tests on over 100 crystals, our DFT code's and VASP's mean charges of an element differed by 0.01 e in the median, and by about 0.3 e at most, in perchlorates, where our DFT code's match a calculation with all the electrons."}, "notes": ["Sites are numbered by element in the order of the structure's list, and are given only where an element's atoms differ by 0.05 e or more.", "A Bader charge is not an oxidation state: in a salt it's usually smaller, and in an alloy it also counts how the atoms share the space.", "Our own script averages the atoms' charges, and gives any maximum of the density on a bond between two like atoms of a non-metal or metalloid to those atoms.", "Electrons between the atoms, as in an electride, count as an atom's unless the density has a maximum there.", "The values leave out spin–orbit coupling."], "values": {"mean_charges_e": {"Mg": 1.62, "Pt": -1.47, "In": 0.86}, "charges_of_unlike_sites_e": {"Pt1": -1.63, "Pt2": -1.65, "Pt3": -1.22}, "mean_basin_volumes_Å3": {"Mg": 5.1, "Pt": 24.8, "In": 14.3}}, "structure": {"cell": {"a": 2.982, "c": 17.866}, "sites": [["Mg", "2g", 0, 0, 0.0977], ["Mg", "2g", 0, 0, 0.2923], ["Pt", "1c", 0.5, 0.5, 0], ["Pt", "2h", 0.5, 0.5, 0.1955], ["Pt", "2h", 0.5, 0.5, 0.3934], ["In", "1b", 0, 0, 0.5]], "relaxed_in": "r²SCAN", "starting_structure": "a calculated one from the Alexandria database"}, "ground_state": {"method": "r²SCAN", "program": "our DFT code", "energy_above_hull_meV_per_atom": 30, "magnetic_order": "none"}, "run_times": {"this_property": ["Our DFT code, r²SCAN single point with Bader charges (10 atoms, 576 k-points): 23 s on 4 vCPUs (AMD EPYC)."]}}